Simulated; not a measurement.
{"formula": "Cd2OSe", "space_group": "I-42d", "property": "Seebeck coefficient against doping and temperature", "of": {"carriers": "electrons"}, "method": {"name": "Boltzmann equation at a constant relaxation time, on r²SCAN's bands with spin–orbit coupling", "program": "The DFT code and BoltzTraP2 26.3.1", "known_error": "In our tests on 18 doped crystals with gaps under 1 eV in r²SCAN, it missed 76 measured coefficients by 24 μV/K in the median, and nine in ten by under 100."}, "notes": ["BoltzTraP2 interpolated the bands from 106 k-points that symmetry leaves distinct, and misses further points near the edges by about 1 meV.", "The undoped values hang on the gap, and the coefficient above all on the assumption that electrons and holes have the same relaxation time. At 300 K they hold only for a perfect crystal, since a real one's defects can outnumber so few carriers.", "Each mass is that of one parabolic band with as many electrons and the same conductivity or Seebeck coefficient. Those are of the electrons alone, and count the undoped crystal's own among them.", "The values without an axis are for grains of all orientations side by side.", "While one sign of carrier conducts, the coefficient depends on how the relaxation time changes with energy, and not on its length. The second set of values has scattering in proportion to the density of states, which in doped crystals missed measurements by more, nearly always falling short, and sometimes had the wrong sign.", "Doping only moves the Fermi level in the static crystal's bands, which is crude at 10²¹ per cm³. Phonon drag and polarons are left out, and whether the crystal can be so doped or so heated isn't calculated.", "The remaining notes are on the crystal's structure and ground state.", "The gap of an oxide of Zn, Cd, In or tetravalent Sn in r²SCAN is often half the real one."], "caution": "Some of these results are doubtful; see the notes after them.", "values": {"net_doping_per_cm3": [1e+18, 1e+19, 1e+20, 1e+21], "seebeck_coefficient_microvolt_per_K": {"300 K": [-163, -55, null, null], "600 K": [-191, -107, null, null], "900 K": [-148, -134, null, null]}, "seebeck_coefficient_with_scattering_by_density_of_states_microvolt_per_K": {"300 K": [-105, -17, null, null], "600 K": [-142, -44, null, null], "900 K": [-102, -67, null, null]}, "seebeck_coefficient_by_axis_microvolt_per_K": {"a": {"300 K": [-166, -57, null, null], "600 K": [-202, -110, null, null], "900 K": [-160, -140, null, null]}, "c": {"300 K": [-159, -52, null, null], "600 K": [-176, -101, null, null], "900 K": [-130, -125, null, null]}}, "conductivity_over_relaxation_time_1e18_per_ohm_m_s": {"300 K": [0.35, 2.5, null, null], "600 K": [0.52, 2.4, null, null], "900 K": [1.5, 2.6, null, null]}, "conductivity_over_relaxation_time_by_axis_1e18_per_ohm_m_s": {"a": {"300 K": [0.3, 2.3, null, null], "600 K": [0.46, 2.1, null, null], "900 K": [1.4, 2.3, null, null]}, "c": {"300 K": [0.45, 3.0, null, null], "600 K": [0.65, 2.8, null, null], "900 K": [1.9, 3.0, null, null]}}, "undoped_seebeck_coefficient_microvolt_per_K": {"300 K": -362, "600 K": -194, "900 K": -148}, "undoped_seebeck_coefficient_with_scattering_by_density_of_states_microvolt_per_K": {"300 K": -392, "600 K": -168, "900 K": -106}, "undoped_seebeck_coefficient_by_axis_microvolt_per_K": {"a": {"300 K": -417, "600 K": -213, "900 K": -160}, "c": {"300 K": -297, "600 K": -169, "900 K": -128}}, "undoped_conductivity_over_relaxation_time_1e18_per_ohm_m_s": {"300 K": 0.01, "600 K": 0.38, "900 K": 1.5}, "undoped_conductivity_over_relaxation_time_by_axis_1e18_per_ohm_m_s": {"a": {"300 K": 0.0082, "600 K": 0.33, "900 K": 1.3}, "c": {"300 K": 0.014, "600 K": 0.48, "900 K": 1.8}}, "undoped_carriers_of_each_sign_per_cm3": {"300 K": 2.5e+16, "600 K": 1.2e+18, "900 K": 6e+18}, "fermi_level_above_the_conduction_band_bottom_eV": {"300 K": [0.04, 0.19, null, null], "600 K": [0.03, 0.17, null, null], "900 K": [0.09, 0.17, null, null]}, "conductivity_mass_in_electron_masses": {"300 K": [0.081, 0.11, null, null], "600 K": [0.098, 0.12, null, null], "900 K": [0.12, 0.13, null, null]}, "seebeck_mass_in_electron_masses": {"300 K": [0.069, 0.086, null, null], "600 K": [0.079, 0.091, null, null], "900 K": [0.093, 0.099, null, null]}, "highest_power_factor_over_relaxation_time_1e10_W_per_m_K2_s": {"300 K": 0.95, "600 K": 2.7, "900 K": 5.1}, "doping_at_that_power_factor_per_cm3": {"300 K": 2e+18, "600 K": 8e+18, "900 K": 3e+19}, "seebeck_coefficient_at_that_power_factor_microvolt_per_K": {"300 K": -136, "600 K": -116, "900 K": -98}, "with_a_coefficient_of_at_least_100_microvolt_per_K": {"highest_power_factor_over_relaxation_time_1e10_W_per_m_K2_s": {"900 K": 5.1}, "doping_at_that_power_factor_per_cm3": {"900 K": 3e+19}, "seebeck_coefficient_at_that_power_factor_microvolt_per_K": {"900 K": -101}}, "gap_of_these_bands_eV": 0.27}, "structure": {"cell": {"a": 5.609, "c": 10.962}, "sites": [["Cd", "8d", 0.1815, 0.25, 0.125], ["O", "4a", 0, 0, 0], ["Se", "4b", 0, 0, 0.5]], "relaxed_in": "r²SCAN", "starting_structure": "a calculated one from the Alexandria database"}, "ground_state": {"method": "r²SCAN", "program": "dft", "energy_above_hull_meV_per_atom": 84, "magnetic_order": "none"}, "notes_on_the_results": {"notes": ["The undoped crystal's own electrons and holes change the coefficient by 10 μV/K or more up to 10¹⁸ per cm³ at 600 K and up to 10¹⁹ at 900 K, and the second set's often at heavier doping and lower temperature too. Those values hang on the gap, and on giving electrons and holes the same relaxation time. r²SCAN usually makes a gap too narrow. HSE06 gives these bands a gap of 0.81 eV.", "The bands have a gap of 0.27 eV, against a gap of 0.29 eV without spin–orbit coupling.", "Within 0.3 eV of their bottom, the conduction bands have minima at Γ (one valley).", "A null Seebeck coefficient at one doping is where the Fermi level would lie over 0.5 eV beyond the gap, which wasn't calculated.", "The highest power factor is sought among the dopings of 10¹⁷ to 10²¹ per cm³ that give the coefficient the carriers' own sign, and leave the Fermi level within 0.5 eV of the gap. At 900 K its coefficient is under 100 μV/K in size, so the carriers' own conduction of heat would leave a poor thermoelectric."]}, "run_times": {"this_property": ["r²SCAN+SOC single point with band energies, 4 runs (8 atoms, 5×5×5 k-mesh): from 12 s (bands at 16 k-points) to 29 s (bands at 72 k-points) on 16 vCPUs (AMD EPYC), summing to 73 s.", "BoltzTraP2, band interpolation and Boltzmann transport (8 atoms, 12 bands, 106 irreducible k-points): 11 s on 4 vCPUs (AMD EPYC).", "BoltzTraP2, band interpolation and search for valleys (8 atoms, 12 bands, 106 irreducible k-points): 9 s on 4 vCPUs (AMD EPYC).", "Together these used 21 vCPU-minutes."]}}